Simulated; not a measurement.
{"material": "amorphous SiO₂/largely crystalline HfO₂ with an oxide layer of 75% B and 25% P", "family": "dipole layers between amorphous silica and largely crystalline hafnia", "design": {"dopant": "P", "codopant": "B", "share": 75}, "added_cations_1e14_per_cm2": {"B": 5.44, "P": 1.81}, "method": "Learned potentials made this structure. NEP89 quenched the two films, and PET-MAD relaxed them, and then, with every mass set to 25 u, melted the middle of the stack at 5000 K, held it at 3200 K for 4.5 ps, cooled it to 1400 K in 9 ps and then to 100 K, and relaxed it. r²SCAN at 500 eV (PAW, Γ point, dipole correction) then relaxed it for up to 12 steps, towards 0.12 eV/Å. Atoms tagged 0 stayed where the potentials put them, and those tagged 2 moved as one body. The undoped stacks' and crystalline oxides' values were calculated beforehand in the DFT code, with the same PAW files. A threshold shift is the vacuum step of a blank, which is the same stack with a layer of HfO₂, less this stack's. In trials with P alone, no chain of bonds joined the silica to the hafnia in 3 of 16 cells. The shift of such a cell is that of two separate faces with the oxide between them, and not of a bonded gate stack.", "check_against_measurements": "This method missed its check: for six elements, differences between mean shifts were 0.32 V off, where 0.25 was allowed and predicting no change gives 0.44. That supports a large change's direction, and not its size. The other quantities are unchecked. No measured shift was compared for B. No measured shift was compared for P.", "limits": "There is no silicon channel, gate metal or fixed charge, and the layer was put at the interface by hand. The potentials have no explicit long-range electrostatics. PET-MAD's energies favour large dipoles more than r²SCAN's do, so it probably exaggerates differences between layers. The slab's free faces can set its gap. The melt's height is fixed by an assumed volume for each oxide, which the added thickness mostly repeats.", "note": "This is one small glass. Its step scatters from glass to glass by 0.6 to 1.2 V, depending on the layer, so only the mean of many is a prediction. A state's shares are as the DFT code divides it among the atoms, and another division would give other shares.", "zero_of_the_shifts": "The blank only adds HfO₂ to HfO₂, which should shift nothing, yet its vacuum step lies 0.26 ± 0.05 V from that of the stack with no layer, for an unknown cause. So the zero of these shifts is unsure by about that much, and those from the blank were mostly more negative than the measured ones.", "threshold_shift_of_all_cells_V": {"mean": -0.31, "standard_error": 0.099, "cells": 124, "mean_from_the_stack_with_no_layer": -0.061}, "r2SCAN": {"vacuum_step_hafnia_less_silica_eV": -1.447, "slab_gap_eV": 4.194, "highest_filled_state_shares": {"O": 0.94, "Si": 0.0, "Hf": 0.02, "B": 0.03, "P": 0.0}, "lowest_empty_state_shares": {"O": 0.39, "Si": 0.0, "Hf": 0.61, "B": 0.0, "P": 0.0}, "threshold_shift_V": 0.152, "largest_force_left_eV_per_angstrom": 0.693, "dopants": {"B": {"effective_coordination_number": 2.8, "oxygen_bond_angstrom": 1.354, "share_of_its_oxygens_on_Si": 0.27, "share_of_its_oxygens_on_Hf": 0.67}, "P": {"effective_coordination_number": 3.95, "oxygen_bond_angstrom": 1.538, "share_of_its_oxygens_on_Si": 0.0, "share_of_its_oxygens_on_Hf": 1.0}}, "Si_O_Si_bridges": 44, "oxygens_on_one_Si": 8, "O_O_bonds": 0}, "structure_from_the_learned_potentials": {"cell_angstrom": [10.5, 10.5, 29.0], "elements": "O O Si O O O O Si O O O Si O O O Si O Si Si O O O O O O O Si O Si Si O O O Si O O Si O Si O Si O O O O Si O O Si O Si O O O O Si O O Si O O Si Si O O Si Si O Si Si O O O O Hf O O O O O O O O O Hf Hf O Hf Hf O O Hf O Hf O O O Hf O Hf Hf O O O O O O Hf Hf O O O Hf Hf O O Hf O Hf O O Hf O O O Hf O O O O Hf Hf O Hf O O O Hf O O O O Hf Hf O B O B O O O B B O O O O B O O P O B P O O", "tags": "1000100110000110010010110010011010101111100110011111001110000100111100112212111222122212111221121121212122212211121212112222122111122211211121211111111111111111111111", "positions_angstrom": [[6.329, 8.983, 9.86], [10.329, 9.98, 5.471], [3.38, 1.358, 6.174], [6.757, 5.049, 8.368], [0.81, 9.242, 9.895], [6.169, 8.656, 5.671], [4.841, 9.188, 7.853], [3.84, 8.861, 12.114], [3.068, 5.583, 11.555], [3.032, 5.545, 5.246], [8.821, 7.913, 5.547], [7.364, 7.682, 6.214], [7.902, 3.769, 6.399], [8.36, 7.6, 10.471], [4.213, 1.538, 10.323], [0.332, 0.782, 6.289], [10.494, 8.426, 7.579], [4.672, 2.017, 8.842], [10.331, 9.633, 8.668], [9.469, 2.91, 8.395], [9.582, 4.088, 10.949], [4.723, 3.605, 8.995], [4.204, 7.216, 9.544], [6.337, 2.045, 8.593], [10.488, 4.592, 6.691], [1.016, 7.548, 5.28], [10.345, 3.43, 9.684], [3.54, 8.05, 5.908], [9.413, 3.357, 6.834], [4.285, 6.419, 10.986], [10.443, 2.113, 12.823], [0.295, 0.471, 7.893], [0.631, 2.134, 10.272], [10.304, 8.426, 5.949], [4.697, 7.516, 12.122], [1.853, 0.997, 5.854], [0.999, 9.168, 11.504], [5.686, 5.608, 10.875], [4.055, 2.159, 11.782], [9.0, 3.761, 13.517], [1.055, 1.718, 11.769], [9.912, 2.078, 5.967], [6.963, 6.157, 5.91], [6.86, 3.477, 10.745], [0.86, 4.584, 9.157], [3.625, 4.202, 6.012], [1.872, 6.428, 7.411], [2.273, 8.408, 12.146], [7.74, 8.502, 9.278], [3.997, 9.539, 10.611], [6.337, 3.665, 9.194], [1.353, 0.18, 11.95], [3.558, 1.579, 7.781], [3.666, 2.724, 5.322], [4.597, 3.642, 12.175], [4.795, 8.733, 9.422], [4.854, 1.329, 12.857], [4.324, 0.111, 5.707], [2.386, 6.914, 5.928], [5.187, 4.408, 6.379], [7.48, 7.823, 7.814], [8.786, 7.696, 12.047], [4.714, 9.126, 6.252], [2.556, 3.998, 7.235], [10.179, 8.541, 12.142], [9.801, 4.777, 12.415], [6.041, 4.385, 11.842], [2.472, 2.509, 12.107], [6.7, 4.818, 6.756], [1.29, 4.928, 7.647], [9.022, 6.152, 12.448], [8.778, 9.747, 9.098], [6.372, 5.76, 23.69], [1.122, 8.514, 21.929], [1.683, 2.674, 16.519], [1.114, 5.786, 21.738], [6.42, 8.396, 16.278], [0.826, 4.546, 17.849], [7.6, 7.368, 18.886], [4.626, 8.516, 21.918], [4.625, 0.541, 21.733], [6.372, 0.51, 23.685], [2.129, 1.664, 18.378], [2.87, 5.761, 23.684], [9.875, 9.634, 22.227], [8.12, 1.797, 23.322], [2.921, 4.527, 20.086], [8.121, 7.046, 23.32], [0.862, 0.597, 19.397], [6.355, 0.307, 14.306], [8.697, 10.36, 15.501], [4.622, 1.799, 23.316], [4.621, 3.264, 21.927], [4.788, 0.787, 19.638], [6.335, 4.961, 19.927], [9.872, 8.199, 23.754], [5.749, 4.643, 16.076], [7.998, 0.973, 19.717], [6.37, 8.201, 23.741], [4.464, 5.787, 19.533], [4.622, 7.051, 23.311], [6.341, 2.014, 19.481], [6.37, 2.951, 23.751], [6.604, 4.742, 13.27], [1.118, 3.262, 21.926], [9.869, 5.757, 23.69], [8.128, 8.511, 21.929], [7.996, 8.175, 15.184], [9.867, 4.381, 22.22], [9.869, 2.949, 23.747], [4.916, 7.724, 19.078], [8.851, 4.693, 17.761], [8.233, 5.648, 19.474], [2.868, 4.382, 22.22], [9.768, 9.524, 20.071], [2.875, 8.2, 23.741], [3.134, 8.689, 18.59], [9.875, 0.508, 23.699], [7.426, 4.452, 15.025], [10.248, 7.136, 19.519], [2.869, 2.95, 23.747], [2.875, 9.633, 22.216], [8.127, 0.535, 21.742], [4.623, 5.786, 21.734], [6.375, 9.992, 20.077], [1.12, 1.797, 23.319], [2.876, 0.509, 23.683], [9.777, 1.752, 19.704], [2.141, 0.768, 15.675], [2.98, 10.081, 20.075], [2.644, 4.511, 13.32], [6.372, 4.382, 22.221], [8.118, 3.257, 21.927], [1.119, 7.048, 23.318], [9.892, 4.64, 20.194], [8.234, 6.235, 15.284], [8.119, 5.785, 21.738], [1.137, 5.534, 19.605], [3.569, 3.514, 16.747], [4.709, 10.105, 18.092], [1.117, 0.539, 21.738], [2.605, 6.958, 19.45], [6.378, 9.634, 22.216], [6.446, 8.755, 18.195], [7.84, 8.318, 13.178], [2.403, 10.123, 16.11], [9.33, 8.534, 16.866], [9.199, 2.384, 13.271], [2.667, 8.976, 16.572], [4.099, 5.777, 17.478], [1.082, 9.014, 18.81], [7.269, 1.388, 14.37], [10.48, 8.47, 19.443], [7.985, 10.369, 17.953], [3.638, 5.344, 14.952], [0.809, 4.978, 12.856], [4.409, 9.638, 13.421], [5.236, 0.225, 13.555], [8.255, 1.436, 13.37], [10.184, 3.137, 16.457], [9.197, 10.072, 16.904], [10.382, 0.348, 17.435], [10.046, 4.134, 17.373], [4.238, 4.815, 16.287], [7.161, 2.433, 15.196], [1.98, 3.262, 14.668]]}, "structure_after_r2SCAN": {"cell_angstrom": [10.5, 10.5, 29.0], "elements": "O O Si O O O O Si O O O Si O O O Si O Si Si O O O O O O O Si O Si Si O O O Si O O Si O Si O Si O O O O Si O O Si O Si O O O O Si O O Si O O Si Si O O Si Si O Si Si O O O O Hf O O O O O O O O O Hf Hf O Hf Hf O O Hf O Hf O O O Hf O Hf Hf O O O O O O Hf Hf O O O Hf Hf O O Hf O Hf O O Hf O O O Hf O O O O Hf Hf O Hf O O O Hf O O O O Hf Hf O B O B O O O B B O O O O B O O P O B P O O", "tags": "1000100110000110010010110010011010101111100110011111001110000100111100112212111222122212111221121121212122212211121212112222122111122211211121211111111111111111111111", "positions_angstrom": [[6.358, 9.012, 9.862], [10.329, 9.98, 5.471], [3.38, 1.358, 6.174], [6.757, 5.049, 8.368], [0.798, 9.21, 9.887], [6.169, 8.656, 5.671], [4.841, 9.188, 7.853], [3.795, 8.7, 12.068], [3.075, 5.43, 11.211], [3.032, 5.545, 5.246], [8.821, 7.913, 5.547], [7.364, 7.682, 6.214], [7.902, 3.769, 6.399], [8.427, 7.548, 10.322], [4.328, 1.435, 10.295], [0.332, 0.782, 6.289], [10.494, 8.426, 7.579], [4.7, 2.012, 8.814], [10.331, 9.633, 8.668], [9.469, 2.91, 8.395], [9.558, 4.058, 10.902], [4.723, 3.605, 8.995], [4.383, 7.127, 9.423], [6.343, 2.064, 8.502], [10.488, 4.592, 6.691], [1.016, 7.548, 5.28], [10.345, 3.404, 9.662], [3.54, 8.05, 5.908], [9.413, 3.357, 6.834], [4.353, 6.286, 10.829], [10.378, 2.001, 12.767], [0.295, 0.471, 7.893], [0.538, 2.044, 10.213], [10.304, 8.426, 5.949], [4.6, 7.328, 12.052], [1.853, 0.997, 5.854], [0.969, 9.122, 11.494], [5.766, 5.508, 10.884], [3.973, 2.08, 11.713], [9.061, 3.772, 13.44], [0.988, 1.652, 11.701], [9.912, 2.078, 5.967], [6.963, 6.157, 5.91], [6.891, 3.38, 10.696], [0.884, 4.541, 9.155], [3.625, 4.202, 6.012], [1.872, 6.428, 7.411], [2.212, 8.324, 12.143], [7.755, 8.532, 9.24], [3.964, 9.398, 10.582], [6.349, 3.652, 9.175], [1.369, 0.135, 11.924], [3.558, 1.579, 7.781], [3.666, 2.724, 5.322], [4.613, 3.518, 12.084], [4.846, 8.689, 9.397], [4.3, 1.214, 13.006], [4.324, 0.111, 5.707], [2.386, 6.914, 5.928], [5.187, 4.408, 6.379], [7.48, 7.823, 7.814], [8.744, 7.675, 11.908], [4.714, 9.126, 6.252], [2.556, 3.998, 7.235], [10.129, 8.521, 12.118], [9.779, 4.809, 12.33], [6.085, 4.253, 11.832], [2.386, 2.539, 11.883], [6.7, 4.818, 6.756], [1.29, 4.928, 7.647], [8.946, 6.146, 12.358], [8.777, 9.787, 9.082], [5.999, 5.752, 23.134], [0.749, 8.506, 21.374], [1.516, 2.657, 16.128], [0.741, 5.778, 21.183], [6.152, 8.402, 15.86], [0.552, 4.412, 17.382], [7.244, 7.345, 18.396], [4.253, 8.508, 21.362], [4.252, 0.533, 21.177], [6.0, 0.502, 23.13], [2.078, 1.597, 18.153], [2.497, 5.754, 23.128], [9.502, 9.626, 21.672], [7.748, 1.789, 22.767], [2.562, 4.512, 19.556], [7.748, 7.038, 22.764], [0.502, 0.557, 18.936], [6.258, 0.347, 14.034], [8.571, 10.3, 15.032], [4.249, 1.791, 22.761], [4.248, 3.257, 21.372], [4.16, 0.895, 19.003], [5.996, 4.926, 19.4], [9.499, 8.191, 23.199], [5.718, 4.515, 15.981], [7.513, 1.042, 19.183], [5.997, 8.193, 23.186], [4.12, 5.78, 19.032], [4.249, 7.043, 22.756], [5.818, 2.02, 18.929], [5.997, 2.943, 23.196], [6.628, 4.519, 13.271], [0.745, 3.254, 21.371], [9.496, 5.749, 23.134], [7.755, 8.503, 21.374], [7.778, 8.133, 14.878], [9.494, 4.373, 21.664], [9.496, 2.941, 23.192], [4.571, 7.713, 18.559], [8.552, 4.551, 17.183], [7.864, 5.621, 18.945], [2.496, 4.374, 21.664], [9.483, 9.474, 19.531], [2.502, 8.193, 23.185], [2.791, 8.636, 18.022], [9.502, 0.501, 23.143], [7.495, 4.337, 15.062], [9.908, 7.098, 18.933], [2.496, 2.942, 23.191], [2.502, 9.626, 21.66], [7.755, 0.527, 21.186], [4.25, 5.778, 21.179], [6.055, 10.012, 19.532], [0.747, 1.79, 22.763], [2.504, 0.501, 23.128], [9.399, 1.683, 19.187], [1.984, 0.779, 15.286], [2.632, 9.943, 19.566], [2.617, 4.492, 12.988], [5.999, 4.374, 21.666], [7.746, 3.25, 21.372], [0.746, 7.04, 22.763], [9.521, 4.618, 19.631], [8.106, 6.231, 15.047], [7.746, 5.777, 21.182], [0.788, 5.524, 19.082], [3.482, 3.361, 16.38], [4.314, 10.101, 17.553], [0.744, 0.531, 21.182], [2.263, 6.908, 18.871], [6.006, 9.626, 21.661], [6.106, 8.793, 17.774], [7.672, 8.321, 12.891], [2.18, 10.079, 15.588], [9.086, 8.571, 16.57], [9.139, 2.402, 13.132], [2.359, 8.887, 15.971], [3.835, 5.689, 17.014], [0.764, 8.975, 18.235], [7.194, 1.387, 14.175], [10.156, 8.432, 18.859], [7.704, 10.45, 17.438], [3.75, 5.148, 14.549], [0.801, 5.106, 12.651], [4.432, 9.441, 13.354], [5.05, 0.16, 13.486], [8.092, 1.563, 13.111], [9.949, 3.004, 15.982], [8.96, 10.102, 16.478], [10.161, 0.395, 16.971], [9.793, 3.99, 16.89], [4.195, 4.652, 15.945], [7.169, 2.311, 15.137], [1.79, 3.334, 14.383]]}, "run_times": ["melt and quench of 2 cells with the learned potential PET-MAD, 64 runs (166 atoms): 1,981 to 5,864 s each on 4 vCPUs (AMD EPYC, Intel Xeon).", "r²SCAN relaxation, 127 runs (166 atoms): 99 to 917 s each on 16 vCPUs (AMD EPYC, Intel Xeon).", "HSE06 single point, 4 runs (166 atoms): 399 to 1,049 s each on 16 vCPUs (AMD EPYC, Intel Xeon)."]}